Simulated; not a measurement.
{"material": "amorphous Si₆₈B₂₂Mg₁₀ oxynitride with 67% N", "nominal_atomic_percent": {"B": 9.4, "Mg": 4.27, "N": 38.38, "O": 18.9, "Si": 29.05}, "how_its_cells_were_made": "The learned potential PET-MAD-S 1.6 cooled 6 melts of about 96 atoms (starting temperature 3800 to 4100 K) at 100 to 110 K/ps, with its pressure corrected to DFT's, to 45% of their starting temperature, and then to 300 K in a few ps. VASP, in r²SCAN+rVV10 without spin, then relaxed each glass's atoms and volume at 0 K. Springs kept the hot anions from pairing. So fast a quench leaves more disorder than a real glass has, and the composition may really crystallise or unmix.", "caution": "Some of these results are doubtful; see the notes after them.", "cell": "Number 5 of 6. One cell's values scatter about the glass's.", "atoms_in_the_cell": {"B": 9, "Mg": 4, "N": 37, "O": 18, "Si": 28}, "structure": {"method": "A learned potential's quench, last relaxed in r²SCAN+rVV10 by our DFT code.", "cubic_cell_side_angstrom": 10.311, "positions_angstrom": {"B": [[7.4, 2.85, 2.05], [2.98, 7.87, 9.29], [9.76, 0.07, 7.34], [4.43, 7.22, 7.57], [0.44, 4.01, 4.42], [5.15, 2.4, 8.9], [7.83, 1.4, 3.88], [5.44, 6.69, 3.09], [6.37, 2.31, 4.59]], "Mg": [[5.15, 5.11, 5.46], [4.78, 1.77, 1.63], [6.3, 8.33, 6.02], [0.23, 9.03, 9.97]], "N": [[0.38, 4.87, 5.59], [10.3, 2.66, 4.66], [2.26, 6.01, 6.94], [6.42, 7.45, 10.18], [1.09, 4.61, 3.27], [5.08, 2.26, 5.15], [4.63, 7.08, 6.15], [10.3, 0.09, 1.07], [9.43, 9.5, 8.26], [7.62, 1.84, 5.24], [0.48, 7.33, 4.37], [8.29, 7.0, 2.13], [6.15, 5.87, 3.81], [6.98, 4.78, 9.16], [2.51, 1.24, 4.37], [0.89, 6.86, 1.71], [7.32, 7.49, 7.65], [3.68, 8.37, 8.14], [8.49, 2.18, 1.38], [3.17, 3.97, 5.42], [10.07, 1.03, 6.46], [3.48, 7.48, 0.25], [6.96, 8.55, 4.12], [6.28, 2.27, 7.91], [7.41, 9.61, 1.46], [3.98, 2.04, 8.09], [5.23, 2.79, 10.26], [1.44, 3.13, 7.55], [0.97, 2.7, 1.4], [4.86, 0.09, 2.91], [1.56, 7.38, 9.33], [5.22, 7.74, 2.25], [9.1, 7.52, 10.07], [8.84, 3.45, 7.25], [2.44, 8.62, 5.75], [10.01, 7.12, 7.14], [6.78, 2.19, 3.17]], "O": [[3.45, 3.17, 2.78], [5.05, 5.41, 0.78], [2.22, 0.39, 7.27], [9.55, 4.8, 0.96], [2.34, 9.02, 3.15], [9.84, 2.81, 9.54], [4.94, 6.29, 8.42], [0.33, 5.15, 8.72], [6.95, 4.04, 1.61], [2.88, 6.48, 4.06], [2.45, 4.96, 0.92], [0.39, 10.03, 4.45], [2.75, 0.74, 1.6], [6.56, 4.57, 6.5], [4.78, 10.26, 6.56], [8.7, 0.55, 3.36], [1.77, 1.16, 9.6], [8.46, 6.33, 4.92]], "Si": [[6.1, 9.25, 2.81], [5.04, 7.02, 0.71], [2.04, 3.83, 2.06], [3.03, 7.0, 5.66], [8.76, 0.45, 1.7], [0.83, 1.18, 4.96], [7.56, 6.98, 3.73], [9.56, 6.42, 1.16], [9.73, 3.2, 0.79], [5.09, 1.62, 6.81], [3.5, 2.68, 4.46], [9.08, 2.37, 5.96], [2.33, 1.77, 8.19], [7.72, 8.03, 0.79], [1.0, 6.46, 7.99], [3.19, 0.09, 3.08], [6.06, 4.23, 0.24], [1.36, 8.78, 4.44], [1.91, 4.39, 6.4], [2.08, 6.52, 0.55], [8.85, 7.87, 8.18], [10.23, 3.64, 8.23], [9.93, 6.43, 5.57], [6.55, 6.45, 8.75], [3.29, 9.54, 6.91], [1.31, 1.13, 0.87], [1.37, 6.3, 3.34], [7.16, 3.77, 7.71]]}}, "density": {"method": "The volume that VASP's r²SCAN+rVV10 gave after the learned potential's quench.", "known_error": "It was 4% from the measured density (root mean square) in 45 oxide glasses and dense films.", "g_per_cm3": 2.71}, "thermal_conductivity": {"method": "Calculated by the harmonic theory of Allen and Feldman, in r²SCAN+rVV10 without spin, by our plane-wave PAW DFT code. That relaxed the cell's atoms again at its volume, to 0.003 eV/Å, and found its force constants by perturbation theory, at 500 eV and Γ. They were interpolated to 4×4×4 wavevectors, with the long-ranged forces of the Born charges. A mode's diffusivity sums its couplings to the others by the heat flux, and we gave that sum's delta function a Gaussian's standard deviation of 1.9 meV, which is four spacings of the lower half of the modes. The modes have Bose–Einstein statistics, and the structure is frozen at every temperature. Anharmonicity, the long free paths of sound waves, any electrons' heat and a film's interfaces are left out.", "known_error": "It usually reads low, and it failed its check on films. For about 55 bulk oxide glasses at room temperature, it gave a median 0.8 of the measured value, and 0.65 to 1.1 for eight in ten. About a quarter of those were measured as diffusivities, which we multiplied by our own heat capacities. For 19 oxide and nitride films the median was 0.8 too, but that range was 0.5 to 1.6, and it predicted the changes between one laboratory's films no better than assuming none. In–Zn and In–Ga–Zn oxides read 0.45 to 0.75, and no oxide of Hf or Zr could be checked. Other temperatures are nearly unchecked, and the cold values can be much lower still, as Si₃N₄'s was at 100 K.", "cautions": ["Some of these results are doubtful; see the notes after them."], "at_300_k_w_per_m_k": 1.1, "along_x_y_and_z_at_300_k_w_per_m_k": [1.05, 1.1, 1.16], "by_temperature_w_per_m_k": {"100 K": 0.432, "150 K": 0.673, "200 K": 0.858, "250 K": 0.997, "300 K": 1.1, "400 K": 1.25, "500 K": 1.34, "600 K": 1.4}, "notes_on_the_results": {"cautions": ["In this cell, halving or doubling the Gaussian changes the value at 100 K by 11%."]}}, "dielectric_response": {"method": "Perturbation theory in r²SCAN+rVV10 by our DFT code, on a shifted 2×2×2 mesh, with the ions' part from the harmonic modes at Γ. One soft mode can dominate that part in a cell.", "known_error": "These weren't themselves checked against measurements. In 356 oxide cells both constants were a median 2% above those of a method in VASP, whose static constant erred by about 25% against measured oxides. That one was 1.6 to 1.8 times too high for five of nine films with much La or Zr, and only 0.4 to 0.6 of the four highest measured constants, those of Nb₂O₅, SrTa₂O₆, LaLuO₃ and a bismuth borate.", "electronic_dielectric_constant": 3.38, "static_dielectric_constant": 7.26, "mean_born_charges_e": {"B": 1.93, "Mg": 2.11, "N": -2.22, "O": -1.92, "Si": 3.25}}, "notes_on_the_results": {"caution": ["In this cell, as last relaxed in r²SCAN+rVV10 by our DFT code, boron has only two neighbours within 2 Å at 2 of 9 sites. The learned potential's fast quench often leaves such atoms, which a real glass needn't have. In r²SCAN+rVV10, cells with them typically have a harmonic mode at 1,800 to 2,100 cm⁻¹, which cells without them lack."]}, "run_times": ["r²SCAN+rVV10 relaxation, perturbation theory with a field and Allen–Feldman sums in our DFT code (96 atoms): 369 s on 16 vCPUs (AMD EPYC)."]}